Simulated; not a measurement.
{"formula": "Sr2PdZn4Ga3", "space_group": "P-4m2", "property": "relaxed structure and formation energy", "method": {"name": "r²SCAN", "program": "dft", "known_error": "On alloys and other crystals with few anions or none in our tests, it missed measured formation enthalpies by 0.05 eV per atom and volumes by 1.5% on average. Its competing phases and elements may have used any of our builds. Put on one zero, their energies agreed within 0.13 meV per atom in nine of ten, but about one magnetic run in fifty ended in another state."}, "notes": ["A learned potential took the relaxation's first steps, and DFT finished it. No distortion of lower symmetry was looked for, except any that an order of spins or orbitals brings, so the crystal may be unstable against one.", "The hull is built from a list of measured and predicted phases of these elements, in the same method. Most of those were relaxed by a learned potential and then loosely by DFT, which in a few left the potential's cell as it was.", "In our tests the cohesive energies of 22 transition metals missed by 0.4 eV per atom on average, and a compound carries its elements' errors in proportion.", "The states at the Fermi level are averaged over about 0.1 eV.", "A label such as Zn1 counts that element's sites, in the structure's order.", "Our list of phases has no other structure of this formula, so none was compared."], "structure": {"cell": {"a": 4.356, "c": 10.561}, "sites": [["Sr", "2g", 0, 0.5, 0.2477], ["Pd", "1a", 0, 0, 0], ["Zn", "1c", 0.5, 0.5, 0.5], ["Zn", "1d", 0, 0, 0.5], ["Zn", "2g", 0, 0.5, 0.8744], ["Ga", "1b", 0.5, 0.5, 0], ["Ga", "2g", 0, 0.5, 0.632]], "relaxed_in": "r²SCAN", "before_relaxation": {"source": "a calculated one from the Alexandria database", "space_group": "P-4m2", "cell": {"a": 4.434, "c": 10.54}, "sites": [["Sr", "2g", 0, 0.5, 0.2467], ["Pd", "1a", 0, 0, 0], ["Zn", "1c", 0.5, 0.5, 0.5], ["Zn", "1d", 0, 0, 0.5], ["Zn", "2g", 0, 0.5, 0.8754], ["Ga", "1b", 0.5, 0.5, 0], ["Ga", "2g", 0, 0.5, 0.632]]}}, "values": {"formation_energy_eV_per_atom": -0.438, "energy_above_hull_meV_per_atom": 44, "cohesive_energy_eV_per_atom": 2.65, "band_gap_eV": 0.0, "states_at_fermi_level_per_eV_per_atom": 0.36, "unenhanced_sommerfeld_coefficient_mJ_per_K2_per_mol_of_atoms": 0.85, "density_g_per_cm3": 6.24, "volume_Å3_per_atom": 20.04, "magnetic_order": "none", "dimensions_of_bonding": 3, "is_polar": false, "nearest_neighbours_Å": {"Pd–Zn": 2.55, "Zn–Ga": 2.55, "Sr–Ga": 3.33}, "neighbours": {"Sr": "6 Ga (4 at 3.33 and 2 at 3.40 Å), 8 Zn (4 at 3.34 and 4 at 3.44 Å) and 2 Pd at 3.40 Å", "Pd": "4 Zn at 2.55 Å, 4 Ga at 3.08 Å and 4 Sr at 3.40 Å [distorted cuboctahedron]", "Zn1 and Zn2": "4 Ga at 2.59 Å, 4 Zn at 3.08 Å and 4 Sr at 3.44 Å [distorted cuboctahedron]", "Zn3": "2 Pd at 2.55 Å, 3 Ga (2 at 2.55 and 1 at 2.56 Å) and 4 Sr at 3.34 Å", "Ga1": "4 Zn at 2.55 Å, 4 Pd at 3.08 Å and 4 Sr at 3.40 Å [distorted cuboctahedron]", "Ga2": "5 Zn (1 at 2.56 and 4 at 2.59 Å) and 4 Sr at 3.33 Å"}, "lowest_mixture_of_other_formulas": [{"formula": "SrGa2", "space_group": "P6/mmm", "share_of_atoms": 0.399, "formation_energy_eV_per_atom": -0.602, "structure_is_from": "the Materials Project"}, {"formula": "Sr4Zn51", "space_group": "R-3", "share_of_atoms": 0.353, "formation_energy_eV_per_atom": -0.219, "structure_is_from": "the Materials Project"}, {"formula": "SrPd2Zn3", "space_group": "P6/mmm", "share_of_atoms": 0.146, "formation_energy_eV_per_atom": -0.561, "structure_is_by_analogy": true}, {"formula": "SrPd3Ga2", "space_group": "P6/mmm", "share_of_atoms": 0.103, "formation_energy_eV_per_atom": -0.812, "structure_is_from": "OQMD"}], "energy_above_that_mixture_meV_per_atom": 44}, "notes_on_the_results": {"notes": ["The formation energy is relative to fcc Sr (ferromagnetic in r²SCAN, unlike the real metal; the moments lower that metal by about 8 meV per Sr atom), fcc Pd (ferromagnetic in r²SCAN, unlike the real metal; the moments lower that metal by about 10 meV per Pd atom), hcp Zn and α-Ga.", "No lower state came from starting with parallel spins."]}, "run_times": {"relaxation_and_ground_state": ["The learned potential PET-MAD, first guess at the structure, which DFT may not use (10 atoms): 12 s on 4 vCPUs (AMD EPYC).", "r²SCAN single point, 5 runs (10 atoms): from 11 s (64 k-points, spin-polarised) to 23 s (432 k-points) on 4 vCPUs (AMD EPYC), summing to 91 s.", "r²SCAN relaxation, 2 runs (10 atoms): 12 s (196 k-points, 5 steps) and 12 s (432 k-points, 4 steps) on 16 vCPUs (AMD EPYC).", "r²SCAN single point with band energies (10 atoms, 256 k-points, bands at 115 k-points): 14 s on 16 vCPUs (AMD EPYC).", "Together these used 17 vCPU-minutes."]}}